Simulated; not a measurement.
{"formula": "NbIr8", "space_group": "I4/mmm", "property": "relaxed structure and formation energy", "method": {"name": "r²SCAN", "program": "dft", "known_error": "On alloys and other crystals with few anions or none in our tests, it missed measured formation enthalpies by 0.05 eV per atom and volumes by 1.5% on average. Its competing phases and elements may have used any of our builds. Put on one zero, their energies agreed within 0.13 meV per atom in nine of ten, but about one magnetic run in fifty ended in another state."}, "notes": ["A learned potential took the relaxation's first steps, and DFT finished it. No distortion of lower symmetry was looked for, except any that an order of spins or orbitals brings, so the crystal may be unstable against one.", "The values with spin–orbit coupling rest on a further run, with no atom moved. All the others leave it out.", "The hull is built from a list of measured and predicted phases of these elements, in the same method. Most of those were relaxed by a learned potential and then loosely by DFT, which in a few left the potential's cell as it was.", "In our tests the cohesive energies of 22 transition metals missed by 0.4 eV per atom on average, and a compound carries its elements' errors in proportion.", "The states at the Fermi level are averaged over about 0.1 eV.", "A label such as Ir1 counts that element's sites, in the structure's order.", "The formation energy is relative to bcc Nb and fcc Ir.", "Our list of phases has no other structure of this formula, so none was compared."], "structure": {"cell": {"a": 8.215, "c": 3.872}, "sites": [["Nb", "2a", 0, 0, 0], ["Ir", "8h", 0.335, 0.335, 0], ["Ir", "8i", 0.3328, 0, 0]], "relaxed_in": "r²SCAN", "before_relaxation": {"source": "a calculated one from the Open Quantum Materials Database", "space_group": "I4/mmm", "cell": {"a": 8.268, "c": 3.896}, "sites": [["Nb", "2a", 0, 0, 0], ["Ir", "8h", 0.335, 0.335, 0], ["Ir", "8i", 0.3332, 0, 0]]}}, "values": {"formation_energy_eV_per_atom": -0.252, "energy_above_hull_meV_per_atom": 53, "cohesive_energy_eV_per_atom": 7.3, "band_gap_eV": 0.0, "states_at_fermi_level_per_eV_per_atom": 0.76, "unenhanced_sommerfeld_coefficient_mJ_per_K2_per_mol_of_atoms": 1.78, "density_g_per_cm3": 20.73, "volume_Å3_per_atom": 14.51, "magnetic_order": "none", "formation_energy_with_spin_orbit_eV_per_atom": -0.253, "band_gap_with_spin_orbit_eV": 0.0, "states_at_fermi_level_with_spin_orbit_per_eV_per_atom": 0.79, "dimensions_of_bonding": 3, "is_polar": false, "nearest_neighbours_Å": {"Ir–Ir": 2.71, "Nb–Ir": 2.72}, "neighbours": {"Nb": "12 Ir (8 at 2.72 and 4 at 2.73 Å) [cuboctahedron]", "Ir1": "10 Ir at 2.71 to 2.77 Å and 2 Nb at 2.72 Å [cuboctahedron]", "Ir2": "1 Nb at 2.73 Å and 11 Ir (8 at 2.74 and 3 at 2.75 Å) [cuboctahedron]"}, "shortest_distances_of_other_pairs_Å": {"Nb–Nb": 3.87}, "lowest_mixture_of_other_formulas": [{"formula": "Ir", "share_of_atoms": 0.556}, {"formula": "NbIr3", "space_group": "P6_3/mmc", "share_of_atoms": 0.444, "formation_energy_eV_per_atom": -0.687, "structure_is_by_analogy": true}], "energy_above_that_mixture_meV_per_atom": 53}, "notes_on_the_results": {"notes": ["The NbIr₃ in the mixture lies 9 meV per atom below a measured form, which is in space group Pm-3m (COD 1538111).", "No lower state came from starting with parallel spins."]}, "run_times": {"relaxation_and_ground_state": ["The learned potential PET-MAD, first guess at the structure, which DFT may not use (9 atoms): 12 s on 4 vCPUs (AMD EPYC).", "r²SCAN single point, 4 runs (9 atoms): from 8 s (81 k-points, spin-polarised) to 10 s (320 k-points, light settings) on 4 vCPUs, summing to 36 s.", "r²SCAN single point (9 atoms, 320 k-points, spin-polarised, light settings): 6 s on 16 vCPUs (AMD EPYC).", "r²SCAN relaxation, 2 runs (9 atoms, 5 steps): 16 s (648 k-points) and 33 s (320 k-points) on 4 vCPUs.", "r²SCAN single point with band energies (9 atoms, 320 k-points, bands at 159 k-points): 21 s on 4 vCPUs (Intel Xeon Platinum 8488C).", "r²SCAN single point with density of states (9 atoms, 192 k-points, 1,536-point k-mesh for the density of states): 9 s on 4 vCPUs (Intel Xeon 6975P-C).", "r²SCAN+SOC single point with density of states (9 atoms, 192 k-points, 1,536-point k-mesh for the density of states): 45 s on 4 vCPUs (Intel Xeon 6975P-C).", "Together these used 13 vCPU-minutes."]}}